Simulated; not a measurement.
{"formula": "Pt3Ge", "space_group": "I4/mcm", "property": "optical response and colour of a metal", "method": {"name": "r²SCAN", "program": "dft", "known_error": "In our tests on 21 metals, its reflectance near 633 nm missed the measured one by 4 percentage points in the median, but by 19 to 28 in copper, TiN and AuAl₂, and in an earlier test by 38 in VN."}, "notes": ["The spectrum is that of independent particles, without local fields or spin–orbit coupling. The free electrons' damping isn't calculated, but taken as 0.1 eV. The transitions between bands are smeared by 0.1 eV, and their lifetimes, which would smooth peaks and dips, are left out.", "A reflectance is a flat surface's at normal incidence, and the colour is that of its mirror reflection in daylight. They and ε are means over polarisations. The film is free-standing and has that mean ε, and the sunlight is AM1.5G. The sphere is far smaller than the wavelength, and a value for a range is a mean over photon energy.", "The lowest plasmon is taken as the first energy at which ε₁ rises through zero with an ε₂ under 2, or under 5 if that zero is sharp. The strongest peak of energy loss can lie far higher. Over 8 eV ε₁ often grazes zero, so the plasmon can be many eV wide, and another zero could have counted. Its energy hasn't been tested against measurement.", "The remaining notes are on the crystal's structure and ground state.", "A real form can lie above another if it is made at high pressure or temperature. DFT can also misrank two forms, as r²SCAN puts rutile above anatase, and hcp Co above bcc."], "caution": "The crystal's structure or ground state is in some doubt; see the notes after the results.", "values": {"unscreened_plasma_energy_of_free_electrons_eV": 1.88, "least_unscreened_plasma_energy_over_polarisations_eV": 1.7, "polarisation_of_plasmon_and_onset": "across c", "lowest_plasmon_eV": 23.33, "interband_onset_eV": null, "reflectance_percent": {"450 nm": 57, "550 nm": 56, "633 nm": 58, "650 nm": 58}, "permittivity_at_633_nm": {"ε1": 6.6, "ε2": 32}, "interband_ε2": {"0.5 eV": 51, "0.75 eV": 38, "1 eV": 30, "1.25 eV": 30, "1.5 eV": 37, "2 eV": 31, "3 eV": 19, "5 eV": 8.0}, "colour_CIELAB": {"L*": 80, "a*": 1, "b*": 0, "C*": 1}, "sunlight_absorbed_by_an_opaque_piece_percent": 42, "daylight_through_a_10_nm_film_percent": 15, "width_of_hyperbolic_range_eV": 0.0, "absorption_of_a_small_sphere_in_water_um2_per_um3": {"400 to 700 nm": 10, "700 to 1350 nm": 3.0}, "mean_interband_ε2_from_800_to_2500_nm": 36}, "structure": {"cell": {"a": 5.531, "c": 7.989}, "sites": [["Pt", "4a", 0, 0, 0.25], ["Pt", "8h", 0.1914, 0.6914, 0], ["Ge", "4b", 0, 0.5, 0.25]], "relaxed_in": "r²SCAN", "starting_structure": "a calculated one from the Materials Project"}, "ground_state": {"method": "r²SCAN", "program": "dft", "energy_above_hull_meV_per_atom": 13, "magnetic_order": "none"}, "notes_on_the_results": {"notes": ["The DFT code found the electrons' ground state again for the spectrum, with its own PAW datasets, at the structure that an earlier build had relaxed. The spectrum's ε₁ includes, at each photon energy, the part from the empty bands above those that are summed, and from the atoms' cores where their datasets allow that.", "The free electrons' plasma energy is 1.88 eV (2.0 across c and 1.7 along c). The plasmon is given for light polarised across c, where the crystal conducts best. That polarisation's ε₁ first rises through zero at 0.14 eV, but with an ε₂ of 179 that is too damped to count as a plasmon. The lowest zero that is sharp, or has little loss, is the plasmon at 23.33 eV.", "Up to 8 eV, the mean ε₂ of the transitions between bands has a local peak of 38 at 1.6 eV. For light polarised across c, the ε₂ of the transitions between bands is already over 1 at 0.3 eV, the lowest energy that is looked at, so no onset is given. A clear window, in which it stays under 1 just above the plasmon, is looked for only where the plasmon lies under 5 eV.", "At 633 nm, depending on the polarisation, it reflects 55% across c and 63% along c, a contrast of 8 points.", "The absorption of a small sphere of it in water has no strong, clear peak between 0.5 and 5 eV, but rises to 61 μm² per μm³ by 5 eV. The sphere's plasmon needs ε₁ near −3.5 and a small ε₂.", "From 7.10 eV to 7.91 eV, ε₁ is negative for one polarisation and positive for another, and that is the widest of several such stretches. But to count as hyperbolic it has to be larger in size than ε₂ in both, and no such range is 0.05 eV wide. Within that stretch it comes nearest at 7.80 eV, where ε is −0.59 + 5.7i across c and 0.74 + 7.4i along c.", "ε₁ only grazes zero at the plasmon of 23.33 eV, so a small change in ε₁ would remove that crossing. At energies just above the plasmon it stays under 0.01, and it turns negative again at 23.47 eV. Its widest positive stretch after that is from 23.61 eV to the spectrum's end, at 24.00 eV.", "The remaining notes are on the crystal's structure and ground state.", "Another structure of this formula, one built by analogy with a form of Pt₃Si, in space group C2/m, lies 11 meV per atom below the crystal."]}, "run_times": {"this_property": ["r²SCAN single point with independent-particle optics (8 atoms, 8×8×8 k-mesh, 69 empty bands, k·p interpolation between the k-points): 3.2 min on 16 vCPUs (Intel Xeon)."]}}